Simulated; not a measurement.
{"formula": "ZnCoPu2O8", "space_group": "Cmmm", "property": "electric field gradients and quadrupole couplings", "method": {"name": "r²SCAN+U (U = 2.3 eV on Co and 1 eV on Pu)", "program": "dft", "known_error": "In our tests on 74 crystals, none a known magnet or with a U, 83 quadrupole couplings lay typically 10% from the measured ones, but small ones can be far off, and in four salts with nearly degenerate d orbitals Fe's Mössbauer splittings were mostly 1.6 to 3 times too large."}, "notes": ["The gradients are for atoms at rest. Vzz is the tensor's principal value of largest size. A coupling is the size of eQVzz/h, for the isotope's tabulated quadrupole moment Q (Stone, IAEA, INDC(NDS)-0833, 2021). A site's number counts its element's sites in the structure's order.", "Spin–orbit coupling is left out, which can move the gradients at and beside Pu. In our tests it moved some heavy elements' by next to nothing, and Bi's in Bi₂Se₃ by over half.", "The gradients are those of the magnetic state, whose order, uneven filling of the orbitals or slight distortion can give a site a gradient or an asymmetry that the structure's symmetry forbids. Where it makes a site's atoms differ, the largest is given. An NQR line leaves out the hyperfine field of that order, which would split it.", "The remaining notes are on the crystal's structure and ground state.", "In our tests on oxides, the gap in r²SCAN with a U missed measured ones by 0.5 eV on average, and was about as often too wide as too narrow.", "r²SCAN+U can choose the wrong magnetic order, or give one to a crystal that really has none."], "caution": "The crystal's structure or ground state is in some doubt; see the notes after the results.", "structure": {"cell": {"a": 6.49, "b": 6.47, "c": 6.991}, "sites": [["Zn", "2a", 0, 0, 0], ["Co", "2d", 0, 0, 0.5], ["Pu", "4l", 0, 0.5, 0.2505], ["O", "4i", 0, 0.2987, 0], ["O", "4j", 0, 0.2993, 0.5], ["O", "8o", 0.2081, 0, 0.2531]], "relaxed_in": "r²SCAN+U (U = 2.3 eV on Co and 1 eV on Pu)", "starting_structure": "a calculated one from the Alexandria database"}, "values": {"sites": {"Zn": {"Vzz_1e21_V_per_m2": -10.4, "asymmetry": 0.24, "isotope": "67Zn", "quadrupole_coupling_size_MHz": 30.7, "highest_NQR_line_MHz": 9.09}, "Co": {"Vzz_1e21_V_per_m2": 9.22, "asymmetry": 0.43, "Vzz_axis": "along a", "isotope": "59Co", "quadrupole_coupling_size_MHz": 93.7, "highest_NQR_line_MHz": 19.7}, "Pu": {"Vzz_1e21_V_per_m2": null}, "O1": {"Vzz_1e21_V_per_m2": -5.84, "asymmetry": 0.52, "isotope": "17O", "quadrupole_coupling_size_MHz": 3.61, "highest_NQR_line_MHz": 1.03}, "O2": {"Vzz_1e21_V_per_m2": -5.07, "asymmetry": 0.26, "isotope": "17O", "quadrupole_coupling_size_MHz": 3.14, "highest_NQR_line_MHz": 0.928}, "O3": {"Vzz_1e21_V_per_m2": 5.17, "asymmetry": 0.55, "isotope": "17O", "quadrupole_coupling_size_MHz": 3.2, "highest_NQR_line_MHz": 0.912}}}, "ground_state": {"method": "r²SCAN+U", "program": "dft", "energy_above_hull_meV_per_atom": 166, "magnetic_order": "antiferromagnetic"}, "notes_on_the_results": {"notes": ["In 10²¹ V/m², Vzz comes out as −87.8 (asymmetry 0.38) at Pu. That isn't given as a value, since the f shell may be partly filled, and this calculation can't be relied on for which of its orbitals are filled.", "By Löwdin's projections, Co's d orbitals hold 7.18 electrons, and dxy + dx²−y² − (dxz + dyz)/2 − dz² is +0.12, with z along the axis of Vzz. These counts move charge from anions to cations, so they compare only between sites with like neighbours, and to about 0.03 electron. A positive imbalance makes Vzz more positive, but uneven p orbitals, which aren't counted, often outweigh it.", "The remaining notes are on the crystal's structure and ground state.", "The ground state's moments on plutonium are the spins alone, without the orbital moments that spin–orbit coupling brings. The real moments on plutonium, and their order, may be quite different, or they may vanish.", "An order of the f orbitals strains the crystal by up to 0.9% and shifts atoms by up to 0.06 Å, which is averaged out in the structure that is given.", "The electrons with a U may settle in several states, and this is the lowest that a search found in this cell."]}, "run_times": {"this_property": ["r²SCAN+U single point with electric field gradients (24 atoms, 128 k-points, spin-polarised): 45 s on 16 vCPUs (Intel Xeon).", "r²SCAN+U single point (24 atoms, 128 k-points, spin-polarised): 49 s on 16 vCPUs (Intel Xeon).", "Together these used 25 vCPU-minutes."]}}